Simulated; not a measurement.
{"series": "Responses to fields and strains: ZrO2 with 1 Be on cation sites and 1 anion vacancy, in a cell of 32 formula units, as a (001) film", "what_changes": "the strain", "about": "These values are gathered from the members' own records, and the series may have further members that aren't given here. A pair of members is compared in the methods that have both. The methods disagree on it if two put it in opposite orders, each by more than any stated margin, and it's otherwise too close to tell if one is within that margin. Signs are counted likewise. A percentage is null where the mean size is within the margin. Agreement between methods doesn't show that they're right.", "quantities": [{"quantity": "the polar phase's static permittivity normal to the film", "methods_and_checks": ["DFT, for one domain at 0 K, from structures that the learned potential PET-MAD proposed. Each functional has its own relaxations. Against measurements, the static permittivity of stress-free cells in r²SCAN+rVV10 had errors of −31 to +145% (8 values) in HfO2 and its alloys and −11 to +27% (6 values) in ZrO2 and its alloys."], "members": [{"member": "-2%", "r²SCAN+rVV10": 32.0, "r²SCAN": 32.0, "PBEsol": 29.2, "LDA": 27.5}, {"member": "0%", "r²SCAN+rVV10": 30.6, "r²SCAN": 32.5, "PBEsol": 30.5, "LDA": 28.1}, {"member": "2%", "r²SCAN+rVV10": 34.5, "r²SCAN": 32.8, "PBEsol": 32.1, "LDA": 29.8}], "agreement": {"margin": 0.3, "all methods": {"on_each_member's_sign": {"agree": 3, "disagree": 0}, "on_each_pair's_order": {"agree": 1, "disagree": 1, "too_close_to_tell": 1}}, "r²SCAN against r²SCAN+rVV10": {"on_each_member's_sign": {"agree": 3, "disagree": 0}, "on_each_pair's_order": {"agree": 1, "disagree": 1, "too_close_to_tell": 1}, "mean_difference": 0.0667, "mean_absolute_difference_as_percent_of_the_mean_size": 3.7, "mean_absolute_difference_in_changes_between_members_as_percent_of_their_mean_size": 92.3}, "PBEsol against r²SCAN+rVV10": {"on_each_member's_sign": {"agree": 3, "disagree": 0}, "on_each_pair's_order": {"agree": 2, "disagree": 1}, "mean_difference": -1.77, "mean_absolute_difference_as_percent_of_the_mean_size": 5.5, "mean_absolute_difference_in_changes_between_members_as_percent_of_their_mean_size": 69.2}, "LDA against r²SCAN+rVV10": {"on_each_member's_sign": {"agree": 3, "disagree": 0}, "on_each_pair's_order": {"agree": 2, "disagree": 1}, "mean_difference": -3.9, "mean_absolute_difference_as_percent_of_the_mean_size": 12.0, "mean_absolute_difference_in_changes_between_members_as_percent_of_their_mean_size": 56.4}}}, {"quantity": "the polar phase's e33, in C/m²", "methods_and_checks": ["DFT, for one domain at 0 K, from structures that the learned potential PET-MAD proposed. Each functional has its own relaxations. Signs are for an axis along the polarisation, as counted from the fluorite structure. This quantity wasn't checked against measurements in HfO2 or ZrO2."], "members": [{"member": "-2%", "r²SCAN": -1.5, "PBEsol": -1.21, "LDA": -1.39}, {"member": "0%", "r²SCAN": -2.23, "LDA": -2.05}, {"member": "2%", "r²SCAN+rVV10": -3.34, "r²SCAN": -2.44, "PBEsol": -2.51, "LDA": -2.74}]}, {"quantity": "the polar phase's d33 with its plane clamped, in pm/V", "methods_and_checks": ["DFT, for one domain at 0 K, from structures that the learned potential PET-MAD proposed. Each functional has its own relaxations. Signs are for an axis along the polarisation, as counted from the fluorite structure. This quantity wasn't checked against measurements in HfO2 or ZrO2."], "members": [{"member": "-2%", "r²SCAN": -4.36, "PBEsol": -3.25, "LDA": -3.53}, {"member": "0%", "r²SCAN": -7.33, "PBEsol": -5.95, "LDA": -5.89}, {"member": "2%", "note": "Its own record lists a doubt. The polar phase's softest strain has a modulus of 32 GPa in r²SCAN+rVV10, 32 GPa in r²SCAN, 42 GPa in PBEsol and 57 GPa in LDA, so the constants d that involve it are uncertain.", "r²SCAN+rVV10": -16.16, "r²SCAN": -9.65, "PBEsol": -9.1, "LDA": -9.34}]}, {"quantity": "the tetragonal phase's static permittivity normal to the film, with its fourfold axis in the film's plane", "methods_and_checks": ["DFT, for one domain at 0 K, from structures that the learned potential PET-MAD proposed. Each functional has its own relaxations. Against measurements, the static permittivity of stress-free cells in r²SCAN+rVV10 had errors of −31 to +145% (8 values) in HfO2 and its alloys and −11 to +27% (6 values) in ZrO2 and its alloys."], "members": [{"member": "-2%", "r²SCAN+rVV10": 50.5, "r²SCAN": 53.5, "PBEsol": 54.3, "LDA": 42.1}, {"member": "0%", "note": "In r²SCAN+rVV10, r²SCAN and PBEsol the tetragonal cell has distorted with the cell's own period, and only 55 to 77% of the Hf and Zr that could have eight bonds keep them. That can halve its permittivity.", "r²SCAN+rVV10": 52.1, "r²SCAN": 41.4, "PBEsol": 51.2, "LDA": 51.9}, {"member": "2%", "note": "In every method the tetragonal cell has distorted with the cell's own period, and only 29 to 37% of the Hf and Zr that could have eight bonds keep them. That can halve its permittivity.", "r²SCAN+rVV10": 33.3, "LDA": 35.1}], "agreement": {"margin": 0.4, "all methods": {"on_each_member's_sign": {"agree": 3, "disagree": 0}, "on_each_pair's_order": {"agree": 2, "disagree": 1}}, "LDA against r²SCAN+rVV10": {"on_each_member's_sign": {"agree": 3, "disagree": 0}, "on_each_pair's_order": {"agree": 3, "disagree": 0}, "mean_difference": -2.27, "mean_absolute_difference_as_percent_of_the_mean_size": 7.7, "mean_absolute_difference_in_changes_between_members_as_percent_of_their_mean_size": 54.3}, "r²SCAN against r²SCAN+rVV10": {"on_each_member's_sign": {"agree": 2, "disagree": 0}, "on_each_pair's_order": {"agree": 0, "disagree": 1}, "mean_difference": -3.85, "mean_absolute_difference_as_percent_of_the_mean_size": 13.4, "mean_absolute_difference_in_changes_between_members_as_percent_of_their_mean_size": 856.2}, "PBEsol against r²SCAN+rVV10": {"on_each_member's_sign": {"agree": 2, "disagree": 0}, "on_each_pair's_order": {"agree": 0, "disagree": 1}, "mean_difference": 1.45, "mean_absolute_difference_as_percent_of_the_mean_size": 4.6, "mean_absolute_difference_in_changes_between_members_as_percent_of_their_mean_size": 293.7}}}, {"quantity": "the monoclinic phase's static permittivity normal to the film, with its long axis (when stress-free) along the film's normal and its twofold axis in the film's plane", "methods_and_checks": ["DFT, for one domain at 0 K, from structures that the learned potential PET-MAD proposed. Each functional has its own relaxations. Against measurements, the static permittivity of stress-free cells in r²SCAN+rVV10 had errors of −31 to +145% (8 values) in HfO2 and its alloys and −11 to +27% (6 values) in ZrO2 and its alloys."], "members": [{"member": "-2%", "r²SCAN+rVV10": 16.2, "r²SCAN": 16.1, "PBEsol": 16.4, "LDA": 16.0}, {"member": "0%", "r²SCAN+rVV10": 16.3, "r²SCAN": 16.7, "PBEsol": 16.9, "LDA": 16.0}], "agreement": {"margin": 0.2, "all methods": {"on_each_member's_sign": {"agree": 2, "disagree": 0}, "on_each_pair's_order": {"agree": 0, "disagree": 0, "too_close_to_tell": 1}}, "r²SCAN against r²SCAN+rVV10": {"on_each_member's_sign": {"agree": 2, "disagree": 0}, "on_each_pair's_order": {"agree": 0, "disagree": 0, "too_close_to_tell": 1}, "mean_difference": 0.15, "mean_absolute_difference_as_percent_of_the_mean_size": 1.5, "mean_absolute_difference_in_changes_between_members_as_percent_of_their_mean_size": null}, "PBEsol against r²SCAN+rVV10": {"on_each_member's_sign": {"agree": 2, "disagree": 0}, "on_each_pair's_order": {"agree": 0, "disagree": 0, "too_close_to_tell": 1}, "mean_difference": 0.4, "mean_absolute_difference_as_percent_of_the_mean_size": 2.5, "mean_absolute_difference_in_changes_between_members_as_percent_of_their_mean_size": null}, "LDA against r²SCAN+rVV10": {"on_each_member's_sign": {"agree": 2, "disagree": 0}, "on_each_pair's_order": {"agree": 0, "disagree": 0, "too_close_to_tell": 1}, "mean_difference": -0.25, "mean_absolute_difference_as_percent_of_the_mean_size": 1.5, "mean_absolute_difference_in_changes_between_members_as_percent_of_their_mean_size": null}}}]}